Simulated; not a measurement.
{"title": "A matched pair for the selective deposition of Ru: Ru(tmm)(CO)₃, with EtSH as the inhibitor, on Ru(0001) and on SiOCH", "precursor": "Ru(tmm)(CO)₃ [tricarbonyl(trimethylenemethane)ruthenium]", "inhibitor": "EtSH [ethanethiol]", "co-reactant": "H₂ [hydrogen]", "series": ["Selective deposition: Ru(tmm)(CO)₃ [tricarbonyl(trimethylenemethane)ruthenium], after each inhibitor, on two surfaces. The first is bare Ru(0001), and the second is methylated amorphous SiO₂ (a model of SiOCH), with 2.8 Si–CH₃ and 1.4 OH per nm²"], "method": "Plane-wave PAW DFT, on periodic slabs. Learned potentials quenched any glass and proposed the poses and paths, and r²SCAN+rVV10 refined the lowest, so it gives the structures, bond lengths and charges. The other functionals' energies are single points on those structures, with hybrids only where the slab has a gap. A lower pose or path may exist, and only a few sorts of first reaction were searched. On a layer those were up to three sorts at what is left of the surface, and one attack on the inhibitor.", "known_errors": "Such calculations failed our test of whether they predict a measured selectivity. A kinetic rule, which we fixed beforehand, turned their energies into a call of growth on one surface, on the other, or with no selectivity. It was right for 22 of 50 published cases (44%), where always saying “no selectivity” is right for 25. Of the 25 selective cases it got 6 and had 3 backwards, and it called 9 of the other 25 selective. Where all the functionals agreed it was right for 19 of 38. On 24 further cases it got 11, as does that same guess. This tests the slabs, the energies and that rule together, and says nothing of any one energy's accuracy. The simpler comparisons of rates that are given here weren't tested themselves, and neither they nor the methods' agreement should be read as a forecast of whether or where a film grows. Each surface is one small, ideal patch, which is taken to stay as it is. A rate is that of the most reactive site that was found, however scarce, so a face with few such sites can seem as reactive as one with many. Steps, grain boundaries, dirt, later reactions, the precursor's decomposition in the gas and the growth of nuclei are left out, so a ratio of first steps' rates isn't a film's selectivity. This method's transition states missed our check against measurements: r²SCAN+rVV10 put 18 of 19, mostly of small molecules on silicon and metals, lower against the gas than experiments do, and was off by 0.38 eV on average (76% of their mean size, or 3.7 decades in a rate at 250 °C), and rev-vdW-DF2 by 0.30 eV (59%). A second check judged r²SCAN+rVV10's mean errors by pass marks that we fixed beforehand. Its measurements are mostly of small molecules, and its desorptions mostly of weakly bound ones, near 200 K. The 55 free-energy barriers to desorption from metals were 22% off, mostly too high, which passes, but is no better than guessing one value for all (rev-vdW-DF2 was 30% off, mostly too low, and misses). Without Au and Ag r²SCAN+rVV10's error is 32%, which would miss. The 31 on bare oxides and graphite were 18% off, which passes (rev-vdW-DF2 was 29% off, and misses). The 20 prefactors of desorption were 1.5 decades off, mostly too high, which only just passes, but is no better than guessing one value for all. The 16 free-energy barriers to a first reaction on metals were 26% off, mostly too low, which misses (rev-vdW-DF2 was 26% off, mostly too low, and misses). The 14 free-energy barriers to a layer's decomposition on metals were 51% off, mostly too high, which misses, and is no better than guessing one value for all (rev-vdW-DF2 was 50% off, and misses). The worst was four times too high, in a perfect layer that left its fragments no free site, and 3 more layers gave no value. The 10 chances that a precursor reacts at a collision were 4.2 decades off, too high in 8, which misses, and is no better than guessing one value for all (rev-vdW-DF2 was 4.0 decades off, too high in 8, and misses). About half of those references are our estimates from the dose that saturates a face, whereas the calculation is for its best site. The 12 chances that H₂ or CH₄ reacts at a collision with a metal were 1.6 decades off, too high in 12, which passes (rev-vdW-DF2 was 1.0 decades off, too high in 10, and passes). The 43 full layers' densities were 27% off, which misses. On metals the outcome was right for 42 of 43 molecules that react on heating, and 18 of 27 that leave whole, which misses. Another 5 of its slowest cases hadn't ended. No rate was checked for a precursor of Mo, Ru or Hf, on a native oxide, or for any precursor on a layer. The SiOCH slab may not be in its lowest form. ", "definitions": "Energies are electronic ones, in eV, with no zero-point term. A binding energy, a top and a reaction energy count from the surface and the molecule apart, and are negative where they lie lower. A reaction's top is its highest saddle, or what stands in for one, and its products may lie higher still. Its barrier is that top above the whole molecule's bound state, as it's given. No barrier was searched between that state and the gas or a path's start, so the desorption barrier is taken as the binding's size. A reaction's values are those of the site where its path was followed, and its product may lie lower at another. A table of the fastest reaction's rates takes each method's own fastest at each temperature. But on a layer each reaction's way in from the gas was followed too, and gives the top where it's the harder step. A layer's loss counts from the intact layer, with any co-reactant apart. It's that of one of the better-held molecules, so a weaker one may go sooner, and the last ones later. A method that has no value for it is given r²SCAN+rVV10's in the fates. Those and the uptakes are a freshly dosed layer's, before any co-reactant. A star marks what is bound to the surface, and ·H a molecule or ligand that has taken up a hydrogen.", "rates": {"about": "Rates are by transition-state theory, from each named method's energies on r²SCAN+rVV10's structures, with a value for each temperature. The spread is the range of the methods' logarithms. rev-vdW-DF2 and optB88-vdW are close kin, so their agreement shows little. Gases are ideal, with their translation, rigid rotation, symmetry number and spin. Calculated vibrations are r²SCAN+rVV10's harmonic ones, of the whole molecule and of the surface's light atoms that it engages. A small imaginary one counts as real, and any under 50 cm⁻¹ is raised to that. Estimated vibrations come from a rule of ours, which turns a gas's rigid motions into soft vibrations and is fitted to calculated ones, so their prefactors are only typical ones. On 919 calculated states, most of them outside that fit, it misses the free energy's thermal part by 12% on average (about 13-fold in a rate at 280 °C), and by far more with bulky ligands, so it's shifted to match a like calculated state where there is one. For a bulky precursor that is bonded or reacting on an insulator's layer, that shift instead comes from fits of ours to how tightly its structure is held, made on about 4,000 calculated states. With each face left out in turn, they miss those states' thermal part by 5% on average (about threefold in a rate at 250 °C). They're less sure in the most crowded states, and at a top that is no saddle. On a conductor's layer the same fits are used, and are less sure, since they were made on insulators. They're corrected there by half of their mean miss on the clean face, for that precursor or else for others. Every site is taken to cover 0.2 nm², to match the calculated one, to ignore its neighbours and to trap each molecule that strikes it while it's empty. Desorption follows from that by detailed balance. “At once” marks a constant over kT/h, about 10¹³ s⁻¹, where this theory fails and no spread is given. A reaction's rate is how fast an unreacted site is converted for good, if that were its only reaction. A product can fall back until its by-product leaves, or until a further step uses it up, which is assumed to take a second. Only the time that a site spends unreacted is counted, so a rate can exceed that step's. A layer's group that leaves as a molecule counts as lost only once it's in the gas. An H atom that splits off an arriving molecule on a metal is assumed not to return. The rate includes the wait for a molecule, so it can't exceed the collisions, and methods that all reach that limit may still differ on the barrier. Tunnelling, other conformers and a weakly bound molecule's free gliding are left out, so the spread isn't the whole error. These are single steps on an ideal face, and not rates of growth.", "celsius": [150, 250, 350], "pressures_Pa": {"precursor": 10, "inhibitor": 100, "co-reactant": 100}}, "surfaces": {"Ru(0001)": {"is": "bare Ru(0001)", "work_function_eV": {"r²SCAN+rVV10": 5.15}}, "SiOCH": {"is": "methylated amorphous SiO₂ (a model of SiOCH), with 2.8 Si–CH₃ and 1.4 OH per nm²", "note": "This is one patch of 1.5 nm² of one glass, whose sites differ from each other and from other patches'. It has strained small rings, and hollows about 5 Å deep. Its methyls are all on top, where a real low-k film also has them inside, and often pores.", "slab's_band_edges_from_the_vacuum_eV": {"r²SCAN+rVV10": {"highest_filled": -7.73, "lowest_empty": -1.43}, "HSE06-D3(BJ)": {"highest_filled": -8.57, "lowest_empty": -1.24}}}}, "precursor_on_the_clean_surfaces": {"Ru(0001)": {"doubts": ["Some of these results are doubtful; see the notes after them."], "whole_molecule": {"held_by": "10 bonds between its C and the face's Ru, 3 bonds between its Ru and the face's Ru and 1 bond between its O and the face's Ru", "shortest_distances_Å": {"its C to the face's Ru": 2.0, "its Ru to the face's Ru": 2.66, "its O to the face's Ru": 2.19}, "its_most_stretched_bond": "Ru–C, by 61%", "bader_charge_of_the_bound_molecule_e": -1.39, "binding_energy_eV": {"r²SCAN+rVV10": -4.17, "rev-vdW-DF2": -3.54, "optB88-vdW": -3.2, "spread": "0.97 eV (23%)"}, "vibrations": "calculated", "desorption": {"log10_prefactor_per_second_at_250_C": 18.9, "log10_rate_constant_per_second": {"r²SCAN+rVV10": [-32.3, -22.5, -15.8], "rev-vdW-DF2": [-24.7, -16.3, -10.7], "optB88-vdW": [-20.7, -13.1, -8.0], "spread": [11.6, 9.4, 7.8]}}}, "fastest_reaction_by_r²SCAN+rVV10_at_250_C": {"equation": "Ru(tmm)(CO)₃ → C₇H₅O₃Ru* + H*, by C–H scission", "doubts": ["Its top is the highest structure on the lowest way through all that DFT's search calculated, and may be no true saddle.", "Some of these results are doubtful; see the notes after them."], "sort": "scission of one of its C–H bonds", "lengths_at_its_top_Å": {"C–H, parting": 1.57}, "bader_charge_of_the_gas's_atoms_at_its_end_e": -1.74, "reaction_energy_eV": {"r²SCAN+rVV10": -4.55, "rev-vdW-DF2": -3.88, "optB88-vdW": -3.49, "spread": "1.06 eV (23%)"}, "vibrations": "calculated", "log10_prefactor_per_second_at_250_C": 13.1, "notes_on_the_results": {"doubts": ["An approximate top stands in for its transition state, so its rate is rough."]}}, "other_reactions": [{"equation": "Ru(tmm)(CO)₃ → Ru(tmm)(CO)₂* + CO*", "doubts": ["Some of these results are doubtful; see the notes after them."], "r²SCAN+rVV10": {"reaction_energy_eV": -4.26}, "notes_on_the_results": {"doubts": ["At 250 °C its product mostly falls back.", "Its top has no imaginary vibration among the atoms that were moved, so it's very flat, or needs more of the face to move.", "Its reaction energy is that of a lower form of the product, to which no way was calculated."]}}], "notes_on_the_results": {"doubts": ["The bound molecule has a bond far longer than in the gas (Ru–C, by 61%), so it's only loosely called whole. Its binding, and the barriers that count from it, are those of a molecule that has already opened or partly come apart."]}}, "SiOCH": {"cell": "1.45 nm², 109 atoms before the gas, 1×1 k-points and 540 eV", "whole_molecule": {"held_by": "1 hydrogen bond between its O and the face's H", "shortest_distances_Å": {"its O to the face's H": 2.1}, "bader_charge_of_the_bound_molecule_e": 0.0, "binding_energy_eV": {"r²SCAN+rVV10": -0.62, "rev-vdW-DF2": -0.55, "optB88-vdW": -0.78, "HSE06-D3(BJ)": -0.7, "ωB97M-V": -0.64, "spread": "0.23 eV (37%)"}, "vibrations": "calculated", "desorption": {"log10_prefactor_per_second_at_250_C": 17.4, "log10_rate_constant_per_second": {"r²SCAN+rVV10": [11.4, 12.6, "at once"], "rev-vdW-DF2": [12.3, "at once", "at once"], "optB88-vdW": [9.5, 11.0, 12.0], "HSE06-D3(BJ)": [10.5, 11.8, 12.7], "ωB97M-V": [11.2, 12.4, "at once"], "spread": [2.8, null, null]}}}, "fastest_reaction_by_r²SCAN+rVV10_at_250_C": {"equation": "O–H* + Ru(tmm)(CO)₃ → O–Ru(CO)₃(tmm·H)*", "doubts": ["Some of these results are doubtful; see the notes after them."], "sort": "addition of the face's O–H to its tmm ligand and its Ru", "lengths_at_its_top_Å": {"O–H, parting": 0.99, "H–C, forming": 1.87, "Ru–O, forming": 2.7}, "bader_charge_of_the_gas's_atoms_at_its_end_e": 0.73, "reaction_energy_eV": {"r²SCAN+rVV10": -0.94, "rev-vdW-DF2": -0.77, "optB88-vdW": -1.09, "HSE06-D3(BJ)": -0.95, "ωB97M-V": -1.05, "spread": "0.32 eV (34%)"}, "vibrations": "calculated", "log10_prefactor_per_second_at_250_C": 13.0, "notes_on_the_results": {"doubts": ["By r²SCAN+rVV10 at 250 °C its product mostly falls back, so its rate rests on the assumed further step, and would be higher if that is quicker.", "Its saddle is very loose, or another motion's.", "Its reaction energy is that of a lower form of the product, to which no way was calculated."]}}, "other_reactions": [{"equation": "Ru(tmm)(CO)₃ → Ru(tmm)(CO)₂* + CO", "r²SCAN+rVV10": {"reaction_energy_with_the_by_product_in_the_gas_eV": 1.17}}]}}, "inhibitor_on_the_clean_surfaces": {"Ru(0001)": {"whole_molecule": {"held_by": "2 bonds between its S and the face's Ru", "shortest_distances_Å": {"its S to the face's Ru": 2.3}, "bader_charge_of_the_bound_molecule_e": 0.01, "binding_energy_eV": {"r²SCAN+rVV10": -1.94, "rev-vdW-DF2": -1.69, "optB88-vdW": -1.6, "spread": "0.34 eV (18%)"}, "vibrations": "calculated", "desorption": {"log10_prefactor_per_second_at_250_C": 17.4, "log10_rate_constant_per_second": {"r²SCAN+rVV10": [-4.7, -0.4, 2.4], "rev-vdW-DF2": [-1.7, 2.0, 4.4], "optB88-vdW": [-0.7, 2.8, 5.1], "spread": [4.0, 3.2, 2.7]}}}, "fastest_reaction_by_r²SCAN+rVV10_at_250_C": {"equation": "EtSH → SEt* + H*, by S–H scission", "sort": "scission of its S–H bond", "lengths_at_its_top_Å": {"S–H, parting": 1.42}, "bader_charge_of_the_gas's_atoms_at_its_end_e": -0.52, "reaction_energy_eV": {"r²SCAN+rVV10": -3.37, "rev-vdW-DF2": -3.01, "optB88-vdW": -2.86, "spread": "0.51 eV (15%)"}, "vibrations": "calculated and estimated", "log10_prefactor_per_second_at_250_C": 12.5}, "other_reactions": [{"equation": "EtSH → C₂H₅S* + H*", "r²SCAN+rVV10": {"reaction_energy_eV": -3.37}}, {"equation": "EtSH → C₂H₅S* + H*, by C–H scission", "doubts": ["Some of these results are doubtful; see the notes after them."], "r²SCAN+rVV10": {"reaction_energy_eV": -2.23}, "notes_on_the_results": {"doubts": ["Another proposed path, which might be lower, came to nothing in DFT.", "Its reaction energy is that of a lower form of the product, to which no way was calculated."]}}]}, "SiOCH": {"cell": "1.45 nm², 109 atoms before the gas, 1×1 k-points and 540 eV", "whole_molecule": {"held_by": "1 hydrogen bond between its S and the face's H", "shortest_distances_Å": {"its S to the face's H": 2.31}, "bader_charge_of_the_bound_molecule_e": 0.04, "binding_energy_eV": {"r²SCAN+rVV10": -0.62, "rev-vdW-DF2": -0.61, "optB88-vdW": -0.78, "HSE06-D3(BJ)": -0.71, "ωB97M-V": -0.63, "spread": "0.17 eV (27%)"}, "vibrations": "calculated", "desorption": {"log10_prefactor_per_second_at_250_C": 16.0, "log10_rate_constant_per_second": {"r²SCAN+rVV10": [9.9, 11.1, 11.9], "rev-vdW-DF2": [10.2, 11.3, 12.0], "optB88-vdW": [8.1, 9.6, 10.6], "HSE06-D3(BJ)": [8.9, 10.3, 11.2], "ωB97M-V": [9.8, 11.0, 11.8], "spread": [2.1, 1.7, 1.4]}}}, "fastest_reaction_by_r²SCAN+rVV10_at_250_C": {"equation": "OH* + EtSH → SEt* + H₂O", "sort": "condensation of its S–H with the face's O–H group", "lengths_at_its_top_Å": {"S–H, parting": 1.77, "Si–O, parting": 1.8, "H–O, forming": 1.11, "Si–S, forming": 2.4}, "reaction_energy_with_the_by_product_in_the_gas_eV": {"r²SCAN+rVV10": 0.39, "rev-vdW-DF2": 0.34, "optB88-vdW": 0.28, "HSE06-D3(BJ)": 0.25, "ωB97M-V": 0.36, "spread": "0.14 eV (36%)"}, "desorption_barrier_of_the_by_product_eV": {"r²SCAN+rVV10": 0.36, "rev-vdW-DF2": 0.3, "optB88-vdW": 0.37, "HSE06-D3(BJ)": 0.32, "ωB97M-V": 0.33, "spread": "0.07 eV (19%)"}, "vibrations": "calculated and estimated", "log10_prefactor_per_second_at_250_C": 11.5}, "other_reactions": [{"equation": "EtSH → SEt* + H*, by S–H scission, opening one of the face's Si–O bonds", "r²SCAN+rVV10": {"reaction_energy_eV": -0.34}, "notes_on_the_results": {"doubts": ["At 250 °C its product mostly falls back."]}}]}}, "inhibitor_layers": {"Ru(0001)": {"form": "a layer of C₂H₅S from EtSH, held by S–Ru bonds (EtSH → C₂H₅S* + ½ H₂)", "molecules_in_the_cell": 10, "molecules_per_nm2": 6.3, "height_Å": 5.3, "bonds_to_the_face": {"S–Ru": {"for_each_molecule": 2.6, "mean_Å": 2.36}}, "share_of_the_face_hidden_from_above": 0.98, "widest_opening_from_above_Å": 0.7, "widest_opening_with_one_missing_Å": 0.7, "energy_of_adding_the_first_eV": {"r²SCAN+rVV10": -2.73, "rev-vdW-DF2": -2.5, "optB88-vdW": -2.42, "spread": "0.31 eV (11%)"}, "loss_by_heat": {"equation": "C₂H₅S* → C₂H₅* + S*", "doubts": ["Some of these results are doubtful; see the notes after them."], "reaction_energy_eV": {"r²SCAN+rVV10": -0.01, "rev-vdW-DF2": 0.01, "optB88-vdW": 0.02, "spread": "0.03 eV"}, "vibrations": "calculated and estimated", "log10_rate_of_crossing_its_top_per_molecule_per_second": {"r²SCAN+rVV10": [3.3, 5.2, 6.4], "rev-vdW-DF2": [3.9, 5.6, 6.8], "optB88-vdW": [3.5, 5.3, 6.6], "spread": [0.6, 0.4, 0.4]}, "notes_on_the_results": {"doubts": ["By r²SCAN+rVV10 at 250 °C its product mostly falls back, so its rate of crossing is an upper limit on its decomposing by this path.", "In C₂H₅S* → C₂H₅* + S* nothing was followed to the gas. Its products lie where the path ended, which may be far above their lowest places. So the molecule may decompose nearly as fast as it crosses that top.", "The layer is crowded, in that its weakest molecule gains 1.5 eV less than a lone one in r²SCAN+rVV10. Any one molecule's loss can relieve that, so a fast loss may only thin the layer."]}}, "loss_by_H₂": {"equation": "C₂H₅S* + H₂ → EtSH + H*", "doubts": ["Some of these results are doubtful; see the notes after them."], "reaction_energy_with_the_by_product_in_the_gas_eV": {"r²SCAN+rVV10": 0.92, "rev-vdW-DF2": 0.86, "optB88-vdW": 0.92, "spread": "0.06 eV (7%)"}, "vibrations": "calculated", "log10_rate_per_molecule_per_second": {"r²SCAN+rVV10": [-5.0, -3.1, -1.9], "rev-vdW-DF2": [-5.4, -3.5, -2.2], "optB88-vdW": [-5.5, -3.6, -2.3], "spread": [0.5, 0.5, 0.4]}, "notes_on_the_results": {"doubts": ["The layer is crowded, in that its weakest molecule gains 1.5 eV less than a lone one in r²SCAN+rVV10. Any one molecule's loss can relieve that, so a fast loss may only thin the layer."]}}}, "SiOCH": {"no_layer": "No layer was built, since by r²SCAN+rVV10 the whole molecule leaves within a second even at 100 °C, and no reaction that was found would leave a lasting product within an hour at 1 kPa and up to 400 °C."}}, "precursor_on_a_full_layer": {"Ru(0001)": {"note": "These take the layer as given, though r²SCAN+rVV10 doesn't show it to stay at 150 or 250 or 350 °C.", "cell": "1.57 nm², with 180 atoms in the slab and its layer, 2×2 k-points and a cutoff of 540 eV", "whole_molecule": {"held_by": "no bond or hydrogen bond, going by distances", "shortest_distances_Å": {"its H to an inhibitor's H": 2.27}, "height_of_its_Ru_above_the_undisturbed_layer's_highest_heavy_atom_Å": 3.4, "bader_charge_of_the_bound_molecule_e": -0.01, "binding_energy_eV": {"r²SCAN+rVV10": -0.43, "rev-vdW-DF2": -0.28, "optB88-vdW": -0.45, "spread": "0.17 eV (40%)"}, "vibrations": "estimated", "desorption": {"log10_rate_constant_per_second": {"r²SCAN+rVV10": ["at once", "at once", "at once"], "rev-vdW-DF2": ["at once", "at once", "at once"], "optB88-vdW": ["at once", "at once", "at once"]}}}, "fastest_reaction_by_r²SCAN+rVV10_at_250_C": {"equation": "Ru(tmm)(CO)₃ → C₇H₅O₃Ru* + H*, by C–H scission", "doubts": ["Its way in between the inhibitors wasn't followed all the way from the gas, and may have a higher point.", "Some of these results are doubtful; see the notes after them."], "sort": "scission of one of its C–H bonds", "lengths_at_its_top_Å": {"C–H, parting": 1.62}, "reaction_energy_eV": {"r²SCAN+rVV10": 1.83, "rev-vdW-DF2": 2.15, "optB88-vdW": 1.96, "spread": "0.32 eV (17%)"}, "vibrations": "estimated", "log10_prefactor_per_second_at_250_C": 11.3, "notes_on_the_results": {"doubts": ["By r²SCAN+rVV10 at 250 °C its H could return within a second, so its rate holds only if that H is carried off.", "The search moved inhibitors by up to 2.3 Å across the face, and the energies include that. No barrier to those moves was calculated, so the layer may block more than this shows."]}}, "other_reactions": [{"equation": "Ru(tmm)(CO)₃ → Ru(tmm)(CO)₂* + CO*", "doubts": ["Its way in between the inhibitors wasn't followed all the way from the gas, and may have a higher point.", "Some of these results are doubtful; see the notes after them."], "r²SCAN+rVV10": {"reaction_energy_eV": 1.98}, "notes_on_the_results": {"doubts": ["At 250 °C its product mostly falls back.", "Its saddle wasn't followed down to the reactants and the products.", "The search moved inhibitors by up to 2.2 Å across the face, and the energies include that. No barrier to those moves was calculated, so the layer may block more than this shows."]}}]}}, "precursor_on_a_layer_with_one_molecule_missing": {"Ru(0001)": {"note": "These take the layer as given, though r²SCAN+rVV10 doesn't show it to stay at 150 or 250 or 350 °C.", "cell": "1.57 nm², with 172 atoms in the slab and its layer, 2×2 k-points and a cutoff of 540 eV", "whole_molecule": {"held_by": "no bond or hydrogen bond, going by distances", "shortest_distances_Å": {"its C to an inhibitor's H": 2.74}, "height_of_its_Ru_above_the_undisturbed_layer's_highest_heavy_atom_Å": 3.2, "bader_charge_of_the_bound_molecule_e": -0.01, "binding_energy_eV": {"r²SCAN+rVV10": -0.52, "rev-vdW-DF2": -0.38, "optB88-vdW": -0.54, "spread": "0.16 eV (31%)"}, "vibrations": "estimated", "desorption": {"log10_rate_constant_per_second": {"r²SCAN+rVV10": [12.7, "at once", "at once"], "rev-vdW-DF2": ["at once", "at once", "at once"], "optB88-vdW": [12.5, "at once", "at once"]}}}, "other_reactions": [{"equation": "Ru(tmm)(CO)₃ → C₇H₅O₃Ru* + H*, by C–H scission", "doubts": ["Some of these results are doubtful; see the notes after them."], "r²SCAN+rVV10": {"reaction_energy_eV": 0.47}, "notes_on_the_results": {"doubts": ["Its saddle wasn't followed down to the reactants and the products.", "The search moved inhibitors by up to 2.3 Å across the face, and the energies include that. No barrier to those moves was calculated, so the layer may block more than this shows."]}}]}}, "comparison": {"about": "These are calculated steps on ideal slabs, and no forecast of whether or where a film grows, even where the methods agree. A rule that we built on such steps called 22 of 50 published cases of selective deposition rightly (44%), where always saying “no selectivity” gets 25. What follows comes from the same states as the rates above. The precursor's uptake is how often an empty site gains it for at least a second. Where the bound molecule stays that long, every collision is assumed to count, less any that a calculated saddle before that state turns back. Otherwise it's the collisions times the chance of its likeliest reaction that leaves its central atom there. It has a range where a product can fall back or carry that atom off, or where the whole molecule, if it ignored its neighbours, would fill most sites but leaves within a second, as the further step that uses that state up takes a second or no time. Where r²SCAN+rVV10 has a by-product leave within that second, its calculated exit is the further step, and gives no range. By our own criterion the inhibitor stays where a lone molecule takes the layer's form within 100 s at 100 Pa, and then can't return to the gas within a second. A form that loses an H to a metal, or an acidic one to a bare metallic nitride's N or a metal's adsorbed O (whose hop to the metal is assumed), stays instead unless it's over 0.2 eV uphill in free energy, with that H adsorbed or gone as H₂ at 0.1 Pa, and always where we lack the H's energy. The layer is then taken to be complete, unless heat removes one of its molecules, or takes one over the top of a scission on a metal (other than a β hydrogen's), within a second, which may only thin it, and the precursor then has no rate. Nor has it where a form that wouldn't last crosses such a top, or loses one of two fragments other than H, sooner than it returns to the gas. Otherwise, where no form stays the surface is taken to be clean, though a few molecules may still break there, and where only another form does, whose layer wasn't calculated, the precursor has no rate. A layer is full by our own cut-off on what a further molecule gains, and a missing molecule's site is as it was before the inhibitor came. Further bonds, cross-links and reactions of a molecule's leftover ligands are left out, and only a few sorts of loss were searched. A form that has given off a by-product is assumed not to return, though on a hydroxylated oxide it might, by taking a neighbouring OH's proton.", "the_inhibitor's_fate": {"Ru(0001)": {"r²SCAN+rVV10": ["thins or decomposes", "thins or decomposes", "thins or decomposes"], "rev-vdW-DF2": ["thins or decomposes", "thins or decomposes", "thins or decomposes"], "optB88-vdW": ["thins or decomposes", "thins or decomposes", "thins or decomposes"]}, "SiOCH": {"r²SCAN+rVV10": ["reacts too slowly to stay", "reacts too slowly to stay", "reacts too slowly to stay"], "rev-vdW-DF2": ["reacts too slowly to stay", "reacts too slowly to stay", "reacts too slowly to stay"], "optB88-vdW": ["reacts too slowly to stay", "reacts too slowly to stay", "reacts too slowly to stay"], "HSE06-D3(BJ)": ["reacts too slowly to stay", "reacts too slowly to stay", "reacts too slowly to stay"], "ωB97M-V": ["reacts too slowly to stay", "reacts too slowly to stay", "reacts too slowly to stay"]}}, "log10_of_the_precursor's_uptake_on_Ru(0001)_over_that_on_SiOCH": {"without the inhibitor": {"r²SCAN+rVV10": [11.0, 10.3, "8.9 to 11.4"], "rev-vdW-DF2": [11.2, "9.9 to 11.8", "9.0 to 12.7"], "optB88-vdW": [8.2, "7.5 to 8.8", "7.0 to 10.2"], "spread": [3.0, 3.0, 2.5]}}, "at_250_C": {"the inhibitor": "By r²SCAN+rVV10, on Ru(0001) the inhibitor thins or decomposes, and on SiOCH it reacts too slowly to stay. On Ru(0001) heat breaks up a better-held molecule of the layer in very roughly 10^-5 s (C₂H₅S* → C₂H₅* + S*, +0.0 eV), though its fragments may rejoin. What that leaves can differ from the calculated gap.", "without the inhibitor": "By r²SCAN+rVV10, on Ru(0001) the precursor binds by 4.2 eV and stays, and is assumed to be taken up at every collision, which is an upper limit, as any barrier on its way in is left out. On Ru(0001) its bound state already has a bond far longer than in the gas, and so is partly reacted. On SiOCH the precursor is taken up by reacting (O–H* + Ru(tmm)(CO)₃ → O–Ru(CO)₃(tmm·H)*), at about 10^-6 s⁻¹. On SiOCH that reaction may have an easier way than the one that is given, so the rate may be too low. Its calculated uptake is at least tenfold faster on Ru(0001) by all 3 methods."}}, "run_times": {"about": "Measured hours of all the calculations that this pair draws on, most of which other records share. A card is a GPU.", "programs": ["dft", "dft", "PET-MAD-S 1.6.0", "dft-python", "simple-dftd3 1.7"], "r²SCAN+rVV10": {"core_hours": 1622.73, "card_hours": 0.61}, "rev-vdW-DF2": {"core_hours": 359.48}, "optB88-vdW": {"core_hours": 297.96}, "HSE06-D3(BJ)": {"core_hours": 1.93, "card_hours": 0.09}, "ωB97M-V": {"core_hours": 4.55, "card_hours": 0.16}, "searches, and other runs": {"core_hours": 684.75, "card_hours": 0.27}}}